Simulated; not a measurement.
{"formula": "RuB", "space_group": "Immm", "property": "Mössbauer parameters", "of": {"nucleus": "99Ru"}, "method": {"name": "r²SCAN", "program": "dft", "known_error": "In our tests its isomer shifts missed 11 measured ones by 0.06 mm/s on average, of a range of 1.9."}, "notes": ["The parameters are for atoms at rest. Velocities are for the γ ray of 89.4 keV. The coupling is eQVzz, for the excited level's tabulated quadrupole moment Q of +231 mb (Stone, IAEA, INDC(NDS)-0833, 2021).", "The isomer shift is against Ru metal, from the density at the nucleus by a straight line that is fitted to the measured shifts of 11 sites. Four of those are complex ions, which we calculated in salts of our own choice. We haven't compared this nucleus's calculated couplings with measured ones."], "structure": {"cell": {"a": 2.915, "b": 4.934, "c": 5.702}, "sites": [["Ru", "4i", 0, 0, 0.2527], ["B", "4g", 0, 0.3168, 0]], "relaxed_in": "r²SCAN", "starting_structure": "a calculated one from the Alexandria database"}, "values": {"sites": {"Ru": {"isomer_shift_mm_per_s": -0.29, "quadrupole_coupling_mm_per_s": 0.51, "Vzz_1e21_V_per_m2": 6.59, "asymmetry": 0.37, "Vzz_axis": "along a"}}}, "ground_state": {"method": "r²SCAN", "program": "dft", "energy_above_hull_meV_per_atom": 0, "magnetic_order": "none"}, "notes_on_the_results": {"notes": ["By Löwdin's projections, Ru's d orbitals hold 7.16 electrons, and dxy + dx²−y² − (dxz + dyz)/2 − dz² is −0.02, with z along the axis of Vzz. These counts move charge from anions to cations, so they compare only between sites with like neighbours, and to about 0.03 electron. A positive imbalance makes Vzz more positive, but uneven p orbitals, which aren't counted, often outweigh it."]}, "run_times": {"this_property": ["r²SCAN single point with electric field gradients, 2 runs (4 atoms): 7 s (9,720 k-points) and 21 s (32,928 k-points) on 16 vCPUs (AMD EPYC).", "r²SCAN single point (4 atoms, 5,625 k-points): 18 s on 4 vCPUs (AMD EPYC).", "Together these used 8.7 vCPU-minutes."]}}